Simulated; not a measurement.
{"formula": "(H3O)Al(H5O2)F5·2H2O", "space_group": "Pc", "property": "surface energy and band edges", "of": {"face": "(0 1 0)", "termination": "half a plane of H4F2, with 2 H at 0.15 Å beneath it as cut"}, "method": {"name": "r²SCAN+rVV10 on a slab, with HSE06 for the band edges that are marked so", "program": "dft", "known_error": "In our tests on ten faces, ionisation energies were on average 0.4 eV off in HSE06 and 0.8 in r²SCAN, and up to 1.1 and 1.7 too low (MgO), and seven faces' affinities 0.3 and 0.4 eV off on average, and up to 0.9 and 1.2; the surface energy is untested."}, "notes": ["The band edges are the crystal's own, and leave out the face's states in the gap.", "Layers, chains or molecules can stay where the learned potential left them, with forces under the limit, so the outer atoms' moves are unsure.", "The cut leaves half of one plane on each side, and a face that ends in a whole plane can have very different values.", "The cut breaks 4.0 O–H (1.20 to 1.36 Å) and 2.0 Al–F (1.83 Å) bonds per nm², besides 4.0 H···O (1.59 to 1.80 Å) hydrogen bonds, for the two new faces together.", "The slab is bare and stoichiometric. A learned potential (PET-OMat) chose its cut and starting positions, from which r²SCAN+rVV10 relaxed it, with its middle held. A reconstruction may have been missed.", "The remaining notes are on the crystal's structure and ground state.", "The gap in r²SCAN+rVV10 is typically 20 to 30% too narrow, by our tests."], "caution": "Some of these results are doubtful; see the notes after them.", "structure": {"cell": {"a": 7.798, "b": 3.635, "c": 13.51, "beta": 108.46}, "sites": [["Al", "2a", -0.0009, 0.017, 0.0008], ["O", "2a", 0.1544, 0.3878, 0.7855], ["O", "2a", 0.4704, 0.3087, 0.1751], ["O", "2a", 0.5001, 0.3542, 0.4966], ["O", "2a", 0.5375, 0.3173, 0.8339], ["O", "2a", 0.8506, 0.3864, 0.216], ["H", "2a", 0.1671, 0.2188, 0.7307], ["H", "2a", 0.1678, 0.2412, 0.8497], ["H", "2a", 0.3463, 0.2109, 0.1543], ["H", "2a", 0.3911, 0.2003, 0.4792], ["H", "2a", 0.4849, 0.4365, 0.1142], ["H", "2a", 0.5065, 0.4831, 0.7632], ["H", "2a", 0.5217, 0.4548, 0.8956], ["H", "2a", 0.606, 0.1915, 0.519], ["H", "2a", 0.6623, 0.2133, 0.8515], ["H", "2a", 0.8336, 0.2431, 0.1509], ["H", "2a", 0.8326, 0.2178, 0.2692], ["H", "2a", 1.003, 0.4964, 0.251], ["F", "2a", 0.1501, 0.0231, 0.1316], ["F", "2a", 0.1887, 0.0199, 0.952], ["F", "2a", 0.8067, 0.0243, 0.0477], ["F", "2a", 0.8437, 0.0244, 0.8693], ["F", "2a", 0.9975, 0.4809, 0.4997]], "relaxed_in": "r²SCAN+rVV10", "starting_structure": "a calculated one from the Materials Project", "slab": {"atoms": 230, "thickness_A": 18.2, "surface_cell": {"a": 7.8, "b": 13.51, "gamma": 108.5}}}, "values": {"surface_energy_J_per_m2": 0.42, "ionisation_energy_eV": 8.66, "electron_affinity_eV": 1.62, "ionisation_energy_hse06_eV": 9.63, "electron_affinity_hse06_eV": 1.15, "gap_at_face_eV": 6.74, "filled_surface_states_above_valence_top_eV": 0.31, "tensile_surface_stress_averaged_over_directions_N_per_m": 0.8, "outer_atoms_move_out_from_slab_middle_A": {"F": -0.11, "H": {"least": -0.37, "greatest": -0.08}}}, "ground_state": {"method": "r²SCAN+rVV10", "program": "dft", "energy_above_hull_meV_per_atom": 0, "magnetic_order": "none"}, "notes_on_the_results": {"notes": ["Relaxing forms new H–F bonds of 1.26 Å.", "It moves H atoms by up to 1.7 Å, so the values are of a face that has rearranged, and may no longer end as it was cut.", "The gap is wider than any in our tests, so the band edges may be off by more than in those.", "Another cut of this face gives 0.41 J/m²."]}, "run_times": {"this_property": ["The learned potential PET-OMat, first guess at the structure, which DFT may not use (46 atoms): 18 s on 4 vCPUs (AMD EPYC).", "The learned potential PET-OMat, screening and relaxations of candidate slabs, 7 runs: from 18 s (at most 128 atoms) to 25 min (at most 200 atoms, 8 faces) on 16 vCPUs, summing to 65 min.", "r²SCAN+rVV10 single point, 29 runs: from 10 s (46 atoms, 36 k-points) to 15 min (276 atoms, 28 k-points, cell with vacuum) on 16 vCPUs, summing to 68 min.", "r²SCAN+rVV10 relaxation in a fixed cell, 6 runs (cell with vacuum): from 75 s (92 atoms, 5 k-points, 21 steps) to 3.7 min (230 atoms, 6 k-points, 10 steps) on 16 vCPUs (Intel Xeon), summing to 13 min.", "r²SCAN+rVV10 single point with band energies, 4 runs: from 8 s (46 atoms, 18 k-points, bands at 1 k-point) to 5.3 min (230 atoms, 6 k-points, bands at 17 k-points, cell with vacuum) on 16 vCPUs (Intel Xeon), summing to 11 min.", "HSE06 single point with band energies (46 atoms, 18 k-points, bands at 1 k-point): 45 s on 16 vCPUs (Intel Xeon).", "HSE06 single point, 3 runs (cell with vacuum): from 74 s (138 atoms, 2 k-points) to 95 s (92 atoms, 4 k-points) on 16 vCPUs (Intel Xeon), summing to 4.3 min.", "Together these used 43 vCPU-hours.", "These runs were for 9 cuts of its faces together."]}}